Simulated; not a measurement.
{"formula": "Hf7ZrO16", "space_group": "P1", "property": "quasiparticle band gap", "method": {"name": "G₀W₀ from r²SCAN, without phonons or spin–orbit coupling, but for the values that name the coupling", "program": "dft", "known_error": "In our tests on 47 oxides of early transition metals, G₀W₀ from r²SCAN was nearly always too wide: by 0.3 eV on average against ten band gaps, and by 1.2 against 37 edges of absorption. With Ti, V or Cr that is probably partly because our basis is incomplete."}, "notes": ["Whether the gap is direct is left open, since the calculated cell is nearly 2 copies of a smaller one, whose bands it folds together.", "For the gap with spin–orbit coupling, each band edge is moved as the coupling moves it in r²SCAN.", "Excitons absorb light below this gap: by some tens of meV in a covalent semiconductor, by up to several tenths of an eV in an oxide, and by 1 to 4 eV where molecular ions or separate groups, such as NO₂⁻ or VO₄³⁻, hold them.", "The DFT code gives the quasiparticle levels, and our own scripts extrapolate them in plane waves and k-points and interpolate them onto a denser mesh of k-points."], "structure": {"cell": {"a": 7.137, "b": 7.146, "c": 7.276, "alpha": 119.25, "beta": 119.16, "gamma": 90.33}, "sites": [["Hf", "1a", 0, 0, 0], ["Hf", "1a", 0.0167, 0.0165, 0.4999], ["Hf", "1a", 0.0326, 0.5323, 0.5653], ["Hf", "1a", 0.0493, 0.5493, 0.065], ["Hf", "1a", 0.4997, 0.4991, 0.0001], ["Hf", "1a", 0.5324, 0.0313, 0.5646], ["Hf", "1a", 0.5497, 0.0486, 0.0646], ["Zr", "1a", 0.5174, 0.5161, 0.5013], ["O", "1a", 0.0004, 0.8604, 0.6645], ["O", "1a", 0.1216, 0.3709, 0.7642], ["O", "1a", 0.1782, 0.928, 0.3012], ["O", "1a", 0.1861, 0.5481, 0.398], ["O", "1a", 0.3207, 0.1787, 0.1639], ["O", "1a", 0.3693, 0.7268, 0.8975], ["O", "1a", 0.389, 0.1384, 0.8005], ["O", "1a", 0.4096, 0.6602, 0.2634], ["O", "1a", 0.5011, 0.359, 0.6654], ["O", "1a", 0.6224, 0.8726, 0.7653], ["O", "1a", 0.6784, 0.4272, 0.2992], ["O", "1a", 0.6877, 0.0481, 0.3991], ["O", "1a", 0.8202, 0.6811, 0.1643], ["O", "1a", 0.8688, 0.2279, 0.8988], ["O", "1a", 0.8918, 0.6402, 0.802], ["O", "1a", 0.9104, 0.1598, 0.2646]], "relaxed_in": "r²SCAN", "starting_structure": "an ordered model of a disordered alloy, made by putting other elements into a structure from the Materials Project or the Crystallography Open Database and relaxing it with the learned potential PET-OMat"}, "values": {"band_gap_eV": 6.35, "gap_type": null, "least_direct_gap_eV": null, "numerical_error_eV": 0.09, "quasiparticle_weight_at_valence_top": 0.78, "quasiparticle_weight_at_conduction_bottom": 0.82, "gap_between_the_same_states_in_r²SCAN_eV": 4.77, "gap_between_the_same_states_with_bare_exchange_eV": 15.4, "band_gap_with_spin_orbit_eV": 6.32}, "ground_state": {"method": "r²SCAN", "program": "dft", "energy_above_hull_meV_per_atom": 20, "band_gap_eV": 4.77, "band_gap_with_spin_orbit_eV": 4.73, "magnetic_order": "none"}, "notes_on_the_results": {"notes": ["On 27 k-points, with the screening and the empty bands cut off at 100 eV, G₀W₀'s gap is an unconverged 5.97 eV. Extrapolating the mesh, from 8 and 27 points, changes that by 0.00 eV. Extrapolating the basis, by runs with harder PAW files and cutoffs of up to 260 eV on a coarser mesh, and by a remainder that is fitted to higher cutoffs in small cells, changes it by +0.38 eV. An edge lies between the mesh's points, where the correction is interpolated. The numerical error is about ±0.09 eV, mostly from the basis."]}, "run_times": {"this_property": ["G₀W₀@r²SCAN quasiparticle energies with their ground state, 3 runs (24 atoms): from 60 s (4 k-points, 799 bands, 105 eV screening cutoff) to 96 s (2×2×2 k-mesh, 753 bands, 100 eV screening cutoff) on 4 vCPUs, summing to 3.6 min.", "G₀W₀@r²SCAN quasiparticle energies with their ground state, 2 runs (24 atoms): 88 s (4 k-points, 2,695 bands, 260 eV screening cutoff) and 2.9 min (3×3×3 k-mesh, 753 bands, 100 eV screening cutoff) on 60 vCPUs (Intel Xeon).", "G₀W₀@r²SCAN quasiparticle energies with their ground state (24 atoms, 4 k-points, 1,434 bands, 165 eV screening cutoff): 49 s on 16 vCPUs (AMD EPYC).", "r²SCAN single point with band energies, 2 runs (24 atoms, 48 k-points): 15 s (bands at 4 k-points) and 17 s (bands at 13 k-points) on 16 vCPUs (AMD EPYC).", "r²SCAN+SOC single point with band energies (24 atoms, 48 k-points, with a search for the band edges over many further k-points): 87 s on 16 vCPUs (AMD EPYC).", "Together these used 5.4 vCPU-hours."]}}